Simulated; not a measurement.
{"formula": "Mg2MnF6", "space_group": "P-31m", "property": "electronic permittivity and Born charges", "method": {"name": "HSE06 perturbation theory, with the ions held, on the structure from r²SCAN+U (U = 1.7 eV on Mn), in its magnetic order", "program": "dft", "known_error": "In our tests of HSE06 on 15 magnetic insulators, beside four in which it gave no value or didn't finish, the electronic permittivity was typically 6% from the measured one, and no crystal's mean error was much over 10%, except in two compounds of Eu, whose values were 20 and 51% too high."}, "notes": ["The indices and the reflectance, at normal incidence, hold well below the gap and above the vibrations, and the polarisability is by Clausius and Mossotti's relation. A single permittivity is a mean over directions, and the single index and the reflectance follow from the mean electronic permittivity. The principal indices are listed lowest first, and the birefringence is their spread.", "Tensors have x along a and y in the plane of a and b, and a Born tensor is that of the atom at its site's listed position, with a row for each direction of the field.", "The structure's stability wasn't tested in HSE06.", "The remaining notes are on the crystal's structure and ground state.", "In our tests on five chlorides and bromides, the gap in r²SCAN with a U was up to 1.5 eV too narrow. We have tested no fluoride, whose gap may be several eV too narrow.", "r²SCAN+U can choose the wrong magnetic order, or give one to a crystal that really has none."], "caution": "The crystal's structure or ground state is in some doubt; see the notes after the results.", "structure": {"cell": {"a": 5.127, "c": 4.545}, "sites": [["Mg", "2c", "1/3", "2/3", 0], ["Mn", "1b", 0, 0, 0.5], ["F", "6k", 0.3454, 0, 0.2315]], "relaxed_in": "r²SCAN+U (U = 1.7 eV on Mn)", "starting_structure": "a calculated one from the Alexandria database"}, "values": {"electronic_permittivity": 2.05, "refractive_index": 1.43, "principal_refractive_indices": [1.425, 1.433, 1.433], "birefringence": 0.008, "reflectance_below_the_gap": 0.031, "electronic_polarisability_Å3_per_formula_unit": 6.38, "electronic_permittivity_tensor": [[2.05, 0, 0], [0, 2.05, 0], [0, 0, 2.03]], "born_charges_e": [{"site": "Mg", "mean": 2.03, "tensor": [[2.08, 0, 0], [0, 2.08, 0], [0, 0, 1.94]]}, {"site": "Mn", "mean": 2.33, "tensor": [[2.32, 0, 0], [0, 2.32, 0], [0, 0, 2.36]]}, {"site": "F", "mean": -1.07, "tensor": [[-1.16, 0, 0.31], [0, -1.0, 0], [0.31, 0, -1.04]]}]}, "ground_state": {"method": "r²SCAN+U", "program": "dft", "energy_above_hull_meV_per_atom": 23, "magnetic_order": "antiferromagnetic", "kind_of_order_is_decided_in_this_method": false}, "notes_on_the_results": {"notes": ["The remaining notes are on the crystal's structure and ground state.", "The magnetic order is undecided, since the lowest states are too close to rank with confidence.", "The gap depends on the order: in r²SCAN+U and on the same k-points, another state, with a net moment of 5.0 μB per formula unit, has a gap that is 0.42 eV narrower."]}, "run_times": {"this_property": ["HSE06 single point (18 atoms, 18 k-points, spin-polarised): 15 s on 16 vCPUs (AMD EPYC).", "HSE06 DFPT permittivity and Born charges with their ground state (18 atoms, 18 k-points, spin-polarised): 2.8 min on 16 vCPUs (Intel Xeon).", "Together these used 48 vCPU-minutes."]}}